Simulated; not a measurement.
{"series": "Core levels after adsorption of Ir(MeCp)(chd) on the metals, nitrides and oxides that meet in selective deposition", "what_changes": "the surface", "about": "These values are gathered from the members' own records, and the series may have further members that aren't given here. A pair of members is compared in the methods that have both. The methods disagree on it if two put it in opposite orders, each by more than any stated margin, and it's otherwise too close to tell if one is within that margin. Signs are counted likewise. A percentage is null where the mean size is within the margin. Agreement between methods doesn't show that they're right.", "quantities": [{"quantity": "shift from free Ir(MeCp)(chd)'s Ir bonded to 9 C, in eV", "methods_and_checks": ["Plane-wave PAW DFT in VASP 6.6.1, as the difference of total energies with and without a core hole, corrected on a surface for the hole's periodic images. Each functional takes the same structure, which r²SCAN+rVV10 in our DFT code relaxed, mostly from a learned potential's proposal. Each element's binding energies are tied to one measured line, so the functionals' agreement on their size shows little, and it's their changes between members that test them. The runs have a frozen core, and on our test molecules r²SCAN's 2p shifts of Al, Si, P and S were on average 6 to 7% larger than all-electron PySCF's, by up to 0.6 eV, and some metals' were off by as large a share or more. A small shift whose initial- and final-state parts nearly cancel can be off by a larger one. A member with unlike atoms of an element gives the sort that its note names. Unless the quantity names an element, that atom can be of another element from one member to the next, as the one that binds comes first. Outside metals each face has its own zero, its vacuum level, so a change of binding energy between faces includes that of their potentials, and spectra wouldn't show it as it stands. Members can differ in their site and coverage, and their own records have the known errors."], "members": [{"member": "bare Cu(111)", "note": "4f7/2 of Ir in Ir(MeCp)(chd), bonded to 5 C, and to 4 Cu of the surface; counted from free Ir(MeCp)(chd)'s Ir bonded to 9 C; its own record has a doubt; its sort is unchecked against measurements", "r²SCAN": -1.17, "RPBE": -1.31, "PBEsol": -1.09}, {"member": "α-cristobalite SiO₂(101) with 4.9 single silanols per nm²", "note": "4f7/2 of Ir in Ir(MeCp)(chd) (which has no bond to the surface), bonded to 9 C; counted from free Ir(MeCp)(chd)'s Ir bonded to 9 C; its sort is unchecked against measurements", "r²SCAN": 0.12, "HSE06": 0.11, "PBEsol": 0.09}], "agreement": {"margin": 0.1, "all methods": {"on_each_member's_sign": {"agree": 1, "disagree": 0, "too_close_to_tell": 1}, "on_each_pair's_order": {"agree": 1, "disagree": 0}}, "PBEsol against r²SCAN": {"on_each_member's_sign": {"agree": 1, "disagree": 0, "too_close_to_tell": 1}, "on_each_pair's_order": {"agree": 1, "disagree": 0}, "mean_difference": 0.025, "mean_absolute_difference_as_percent_of_the_mean_size": 8.5, "mean_absolute_difference_in_changes_between_members_as_percent_of_their_mean_size": 8.5}}}, {"quantity": "shift from free Ir(MeCp)(chd)'s C bonded to H, 2 C and Ir, in eV", "methods_and_checks": ["Plane-wave PAW DFT in VASP 6.6.1, as the difference of total energies with and without a core hole, corrected on a surface for the hole's periodic images. Each functional takes the same structure, which r²SCAN+rVV10 in our DFT code relaxed, mostly from a learned potential's proposal. Each element's binding energies are tied to one measured line, so the functionals' agreement on their size shows little, and it's their changes between members that test them. The runs have a frozen core, and on our test molecules r²SCAN's 2p shifts of Al, Si, P and S were on average 6 to 7% larger than all-electron PySCF's, by up to 0.6 eV, and some metals' were off by as large a share or more. A small shift whose initial- and final-state parts nearly cancel can be off by a larger one. A member with unlike atoms of an element gives the sort that its note names. Unless the quantity names an element, that atom can be of another element from one member to the next, as the one that binds comes first. Outside metals each face has its own zero, its vacuum level, so a change of binding energy between faces includes that of their potentials, and spectra wouldn't show it as it stands. Members can differ in their site and coverage, and their own records have the known errors."], "members": [{"member": "bare Cu(111)", "note": "1s of C in Ir(MeCp)(chd), bonded to H and 2 C, and to Cu of the surface; counted from free Ir(MeCp)(chd)'s C bonded to H, 2 C and Ir (the mean of 3 such atoms, at 290.06 eV in r²SCAN, which lie from 290.02 to 290.10); its own record has a doubt; its sort is unchecked against measurements", "r²SCAN": -1.3, "RPBE": -1.45, "PBEsol": -1.24}, {"member": "α-cristobalite SiO₂(101) with 4.9 single silanols per nm²", "note": "1s of C in Ir(MeCp)(chd) (which has no bond to the surface), bonded to H, 2 C and Ir; counted from free Ir(MeCp)(chd)'s C bonded to H, 2 C and Ir (the one at 289.96 eV in r²SCAN, 1.43, 1.44 and 2.11 Å from its heavy neighbours); its sort is unchecked against measurements. Of its like atoms that share a line, only the one with the hole gives the shift. They differ in the gas, so a step to another member can include a change of atom.", "r²SCAN": -0.03, "HSE06": -0.04, "PBEsol": -0.07}], "agreement": {"margin": 0.1, "all methods": {"on_each_member's_sign": {"agree": 1, "disagree": 0, "too_close_to_tell": 1}, "on_each_pair's_order": {"agree": 1, "disagree": 0}}, "PBEsol against r²SCAN": {"on_each_member's_sign": {"agree": 1, "disagree": 0, "too_close_to_tell": 1}, "on_each_pair's_order": {"agree": 1, "disagree": 0}, "mean_difference": 0.01, "mean_absolute_difference_as_percent_of_the_mean_size": 7.5, "mean_absolute_difference_in_changes_between_members_as_percent_of_their_mean_size": 7.9}}}, {"quantity": "shift from free Ir(MeCp)(chd)'s C bonded to 3 C and Ir, in eV", "methods_and_checks": ["Plane-wave PAW DFT in VASP 6.6.1, as the difference of total energies with and without a core hole, corrected on a surface for the hole's periodic images. Each functional takes the same structure, which r²SCAN+rVV10 in our DFT code relaxed, mostly from a learned potential's proposal. Each element's binding energies are tied to one measured line, so the functionals' agreement on their size shows little, and it's their changes between members that test them. The runs have a frozen core, and on our test molecules r²SCAN's 2p shifts of Al, Si, P and S were on average 6 to 7% larger than all-electron PySCF's, by up to 0.6 eV, and some metals' were off by as large a share or more. A small shift whose initial- and final-state parts nearly cancel can be off by a larger one. A member with unlike atoms of an element gives the sort that its note names. Unless the quantity names an element, that atom can be of another element from one member to the next, as the one that binds comes first. Outside metals each face has its own zero, its vacuum level, so a change of binding energy between faces includes that of their potentials, and spectra wouldn't show it as it stands. Members can differ in their site and coverage, and their own records have the known errors."], "members": [{"member": "bare Cu(111)", "note": "1s of C in Ir(MeCp)(chd), bonded to 3 C; counted from free Ir(MeCp)(chd)'s C bonded to 3 C and Ir; its own record has a doubt; its sort is unchecked against measurements", "r²SCAN": -1.47, "RPBE": -1.66, "PBEsol": -1.45}, {"member": "α-cristobalite SiO₂(101) with 4.9 single silanols per nm²", "note": "1s of C in Ir(MeCp)(chd) (which has no bond to the surface), bonded to 3 C and Ir; counted from free Ir(MeCp)(chd)'s C bonded to 3 C and Ir; its sort is unchecked against measurements", "r²SCAN": -0.07, "HSE06": -0.08, "PBEsol": -0.09}], "agreement": {"margin": 0.1, "all methods": {"on_each_member's_sign": {"agree": 1, "disagree": 0, "too_close_to_tell": 1}, "on_each_pair's_order": {"agree": 1, "disagree": 0}}, "PBEsol against r²SCAN": {"on_each_member's_sign": {"agree": 1, "disagree": 0, "too_close_to_tell": 1}, "on_each_pair's_order": {"agree": 1, "disagree": 0}, "mean_difference": 0.0, "mean_absolute_difference_as_percent_of_the_mean_size": 2.6, "mean_absolute_difference_in_changes_between_members_as_percent_of_their_mean_size": 2.9}}}, {"quantity": "shift from free Ir(MeCp)(chd)'s C bonded to 3 H and C, in eV", "methods_and_checks": ["Plane-wave PAW DFT in VASP 6.6.1, as the difference of total energies with and without a core hole, corrected on a surface for the hole's periodic images. Each functional takes the same structure, which r²SCAN+rVV10 in our DFT code relaxed, mostly from a learned potential's proposal. Each element's binding energies are tied to one measured line, so the functionals' agreement on their size shows little, and it's their changes between members that test them. The runs have a frozen core, and on our test molecules r²SCAN's 2p shifts of Al, Si, P and S were on average 6 to 7% larger than all-electron PySCF's, by up to 0.6 eV, and some metals' were off by as large a share or more. A small shift whose initial- and final-state parts nearly cancel can be off by a larger one. A member with unlike atoms of an element gives the sort that its note names. Unless the quantity names an element, that atom can be of another element from one member to the next, as the one that binds comes first. Outside metals each face has its own zero, its vacuum level, so a change of binding energy between faces includes that of their potentials, and spectra wouldn't show it as it stands. Members can differ in their site and coverage, and their own records have the known errors."], "members": [{"member": "bare Cu(111)", "note": "1s of C in Ir(MeCp)(chd), bonded to 3 H and C; counted from free Ir(MeCp)(chd)'s C bonded to 3 H and C; its own record has a doubt; its sort is unchecked against measurements", "r²SCAN": -0.98, "RPBE": -1.16, "PBEsol": -1.0}, {"member": "α-cristobalite SiO₂(101) with 4.9 single silanols per nm²", "note": "1s of C in Ir(MeCp)(chd) (which has no bond to the surface), bonded to 3 H and C; counted from free Ir(MeCp)(chd)'s C bonded to 3 H and C; its sort is unchecked against measurements", "r²SCAN": -0.29, "HSE06": -0.3, "PBEsol": -0.32}], "agreement": {"margin": 0.1, "all methods": {"on_each_member's_sign": {"agree": 2, "disagree": 0}, "on_each_pair's_order": {"agree": 1, "disagree": 0}}, "PBEsol against r²SCAN": {"on_each_member's_sign": {"agree": 2, "disagree": 0}, "on_each_pair's_order": {"agree": 1, "disagree": 0}, "mean_difference": -0.025, "mean_absolute_difference_as_percent_of_the_mean_size": 3.9, "mean_absolute_difference_in_changes_between_members_as_percent_of_their_mean_size": 1.4}}}, {"quantity": "shift from free Ir(MeCp)(chd)'s C bonded to 2 H and 2 C, in eV", "methods_and_checks": ["Plane-wave PAW DFT in VASP 6.6.1, as the difference of total energies with and without a core hole, corrected on a surface for the hole's periodic images. Each functional takes the same structure, which r²SCAN+rVV10 in our DFT code relaxed, mostly from a learned potential's proposal. Each element's binding energies are tied to one measured line, so the functionals' agreement on their size shows little, and it's their changes between members that test them. The runs have a frozen core, and on our test molecules r²SCAN's 2p shifts of Al, Si, P and S were on average 6 to 7% larger than all-electron PySCF's, by up to 0.6 eV, and some metals' were off by as large a share or more. A small shift whose initial- and final-state parts nearly cancel can be off by a larger one. A member with unlike atoms of an element gives the sort that its note names. Unless the quantity names an element, that atom can be of another element from one member to the next, as the one that binds comes first. Outside metals each face has its own zero, its vacuum level, so a change of binding energy between faces includes that of their potentials, and spectra wouldn't show it as it stands. Members can differ in their site and coverage, and their own records have the known errors."], "members": [{"member": "bare Cu(111)", "note": "1s of C in Ir(MeCp)(chd), bonded to 2 H and 2 C; counted from free Ir(MeCp)(chd)'s C bonded to 2 H and 2 C; its own record has a doubt; its sort is unchecked against measurements", "r²SCAN": 0.09, "RPBE": -0.07, "PBEsol": 0.1}, {"member": "α-cristobalite SiO₂(101) with 4.9 single silanols per nm²", "note": "1s of C in Ir(MeCp)(chd) (which has no bond to the surface), bonded to 2 H and 2 C; counted from free Ir(MeCp)(chd)'s C bonded to 2 H and 2 C; its sort is unchecked against measurements", "r²SCAN": 0.14, "HSE06": 0.13, "PBEsol": 0.11}], "agreement": {"margin": 0.1, "all methods": {"on_each_member's_sign": {"agree": 1, "disagree": 0, "too_close_to_tell": 1}, "on_each_pair's_order": {"agree": 0, "disagree": 0, "too_close_to_tell": 1}}, "PBEsol against r²SCAN": {"on_each_member's_sign": {"agree": 1, "disagree": 0, "too_close_to_tell": 1}, "on_each_pair's_order": {"agree": 0, "disagree": 0, "too_close_to_tell": 1}, "mean_difference": -0.01, "mean_absolute_difference_as_percent_of_the_mean_size": 17.4, "mean_absolute_difference_in_changes_between_members_as_percent_of_their_mean_size": null}}}]}